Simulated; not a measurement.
{"formula": "MnGa2Se3S", "space_group": "P1", "property": "surface energy and band edges", "of": {"face": "(1 0 -1)", "terminations": ["Se, with Ga at 0.55 Å, Se at 1.06 Å and Ga at 1.85 Å beneath it as cut", "S, with Mn at 0.62 Å beneath it as cut"]}, "method": {"name": "r²SCAN on a slab", "program": "dft"}, "notes": ["The cut breaks 2.9 Ga–S (2.30 Å) and 2.9 Mn–Se (2.54 Å) bonds per nm², for the two new faces together.", "The slab's two sides differ, so its energy and stress are their means, and any pair of numbers is in the order of the terminations.", "The slab is bare and stoichiometric. A learned potential (PET-OMat) chose its cut.", "The remaining notes are on the crystal's structure and ground state.", "r²SCAN can choose the wrong magnetic order, or give one to a crystal that really has none."], "caution": "Some of these results are doubtful; see the notes after them.", "structure": {"cell": {"a": 5.617, "b": 5.674, "c": 6.647, "alpha": 115.18, "beta": 114.21, "gamma": 90.54}, "sites": [["Mn", "1a", 0, 0, 0], ["Ga", "1a", 0.2412, 0.7315, 0.4869], ["Ga", "1a", 0.4842, 0.4854, 0.9931], ["Se", "1a", 0.104, 0.5861, 0.7231], ["Se", "1a", 0.6048, 0.1196, 0.7238], ["Se", "1a", 0.8573, 0.8676, 0.2614], ["S", "1a", 0.372, 0.3828, 0.2475]], "relaxed_in": "r²SCAN", "starting_structure": "a calculated one from the Open Quantum Materials Database", "slab": {"atoms": 70, "thickness_A": 24.8, "surface_cell": {"a": 6.68, "b": 10.49, "gamma": 79.4}}}, "values": {"mean_surface_energy_J_per_m2": null, "ionisation_energy_eV": null, "electron_affinity_eV": null}, "ground_state": {"method": "r²SCAN", "program": "dft", "energy_above_hull_meV_per_atom": 4, "magnetic_order": "antiferromagnetic"}, "notes_on_the_results": {"notes": ["As cut, the slab has an electric field inside, from a polar cut or from charge that passes between its sides, and it wasn't relaxed. Another termination of this face needn't have one. Such a field tilts a slab's levels, and makes its energy depend on its thickness. So its figures are unreliable, and none is given as a value.", "The remaining notes are on the crystal's structure and ground state.", "Without a U, the gap in r²SCAN of a compound with moments on an open d shell can be several times too narrow."], "on_the_method": {"known_error": "None applies, since it gives no value."}}, "run_times": {"this_property": ["The learned potential PET-OMat, first guess at the structure, which DFT may not use (14 atoms): 7 s on 4 vCPUs (AMD EPYC).", "The learned potential PET-OMat, screening and relaxations of candidate slabs, 6 runs (at most 96 atoms): from 64 s (1 face) to 3.3 min (13 faces) on 16 vCPUs, summing to 11 min.", "r²SCAN single point, 33 runs (spin-polarised): from 9 s (14 atoms, 40 k-points) to 13 min (70 atoms, 54 k-points, cell with vacuum) on 16 vCPUs, summing to 1.8 h.", "r²SCAN single point (14 atoms, 30 k-points, spin-polarised): 33 s on 4 vCPUs (Intel Xeon).", "r²SCAN relaxation in a fixed cell, 2 runs (4 k-points, spin-polarised, cell with vacuum): 4.1 min (56 atoms, 12 steps) and 4.1 min (84 atoms, 7 steps) on 16 vCPUs (AMD EPYC).", "r²SCAN single point with band energies (84 atoms, 9 k-points, bands at 14 k-points, spin-polarised, cell with vacuum): 6.0 min on 16 vCPUs (AMD EPYC).", "r²SCAN single point with band energies (14 atoms, 24 k-points, bands at 1 k-point, spin-polarised): 34 s on 4 vCPUs (AMD EPYC).", "HSE06 single point with band energies (14 atoms, 24 k-points, bands at 5 k-points, spin-polarised): 55 s on 16 vCPUs (AMD EPYC).", "HSE06 single point (56 atoms, 4 k-points, spin-polarised, cell with vacuum): 11 min on 16 vCPUs (AMD EPYC).", "Together these used 39 vCPU-hours.", "These runs were for 9 cuts of its faces together."]}}